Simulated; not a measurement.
{"formula": "MgHgSe2", "space_group": "P3m1", "property": "point defect", "of": {"defect": "Se vacancy", "site": ["Se", "1a", 0, 0, 0.6283]}, "method": {"name": "r²SCAN+rVV10 supercell at one k-point, searched from several starting structures in PBEsol, corrected for its size, and set against HSE06's band edges", "program": "VASP 6.6.1, with our DFT code for the band edges and the permittivity, and pydefect 0.10.1 for the correction", "known_error": "Seven anion vacancies' levels were 0.6 eV from measured ones on average; formation energies were 0.5 eV off for Schottky and Frenkel pairs, nearly all in halides, and a like calculation of neutral oxygen vacancies was 0.8 eV off."}, "notes": ["Charges from +2 to −2 were calculated, in a supercell of 48 atoms whose images lie 11.0 Å apart. There, at one mean-value k-point, away from Γ, VASP relaxed 14 defect structures with PBEsol, and then, with r²SCAN+rVV10, the best at each charge that the defect held. A relaxation stops, often at its first step in the second functional, once it is predicted to gain under 4 meV more in the first or 8 meV in the second, and that gain is counted. One that runs out of steps may have up to 50 meV left. The size correction (after Kumagai and Oba) uses a static permittivity of 10.8 to 13.1 by axis. Of two sites it is on the one that is lowest at a charge of +2, by 1.17 eV in PBEsol. Its other charges were started only there, and on another site its levels may differ.", "Only the nearest neighbours are listed, so longer bonds may be left out.", "The remaining notes are on the crystal's structure and ground state.", "Without spin–orbit coupling, a narrow gap in r²SCAN+rVV10 of a compound of Sb, Te, Hg or Tl can be too wide as well as too narrow."], "caution": "Some of these results are doubtful; see the notes after them.", "values": {"host_band_gap_eV": 1.15, "stable_charges": [2, 0], "transition_levels": [{"charges": "+2/0", "above_valence_band_eV": 0.6, "below_conduction_band_eV": 0.54}], "formation_energy_with_fermi_level_at_valence_band_top_eV": {"+2": -0.17, "0": 1.04, "-1": 2.56, "-2": 4.0}, "formation_energy_with_fermi_level_in_mid_gap_eV": 0.98, "growth_for_these_energies": {"favours_the_defect": "most", "chemical_potentials_from_elements_at_0_K_eV": {"Se": -0.51}, "in_equilibrium_with": ["the phases into which the crystal would decompose, in its place", "elemental Hg", "solid HgSe from the Materials Project"]}, "opposite_growth": {"chemical_potentials_from_elements_at_0_K_eV": {"Se": -0.07}, "in_equilibrium_with": ["the phases into which the crystal would decompose, in its place", "solid MgSe from the Materials Project", "solid MgSe₂ from the Materials Project"], "adds_to_formation_energy_eV": 0.44}}, "structure": {"cell": {"a": 4.279, "c": 6.94}, "sites": [["Mg", "1a", 0, 0, 0], ["Hg", "1b", "1/3", "2/3", 0.4892], ["Se", "1a", 0, 0, 0.6283], ["Se", "1b", "1/3", "2/3", 0.106]], "relaxed_in": "r²SCAN+rVV10", "starting_structure": "a calculated one from the Open Quantum Materials Database"}, "ground_state": {"method": "r²SCAN+rVV10", "program": "our DFT code", "energy_above_hull_meV_per_atom": 38, "magnetic_order": "none"}, "notes_on_the_results": {"notes": ["Aligned by the mean electrostatic potential, HSE06's valence-band top lies 0.27 eV below r²SCAN+rVV10's, and its conduction-band bottom 0.22 eV above r²SCAN+rVV10's, whose gap is 0.66 eV with the supercell's settings. These values leave out spin–orbit coupling, which narrows the ground state's gap by 0.09 eV. Unless it is said below, a deep level stays put while those edges move, so its depth changes by that edge's shift.", "The level (+2/0) takes more than one electron at once (negative U), and there the charge +1 lies 0.51 eV higher by a hydrogen-like estimate. No negative state was found to be stable in the gap (though the crossing (0/−1) lies only 0.38 eV inside the conduction band).", "At a charge of +2, one Mg atom nearby moves 1.3 Å away from the site, and then has 4 Se at 2.54 to 2.80 Å. At a charge of 0, one Mg atom nearby moves 1.4 Å away from the site, and then has 4 Se at 2.55 to 2.72 Å.", "At a charge of −2 it or the atoms near it can rearrange, but the best such structure that was found misses being stable by 0.67 eV where it comes nearest: one Hg atom nearby moves 1.6 Å towards the site, and then has 1 Mg at 2.80 Å, 2 Se at 2.90 to 2.98 Å and 2 Hg at 3.04 to 3.39 Å, while one other Hg atom moves 0.9 Å towards the site.", "These energies put the crystal 38 meV per atom above its competing phases of other formulas, so it is taken as level with them, which narrows the chemical potentials' range or fixes them.", "With the Fermi level less than 0.08 eV above the valence-band top its energy is below zero, so it would form until it had pushed the Fermi level back.", "Another form of this crystal is 3 meV per atom lower, so this one may be unstable to a distortion that this supercell can't hold."]}, "run_times": {"this_property": ["Our DFT code, r²SCAN single point, 2 runs (4 atoms): 5 s (108 k-points) and 10 s (450 k-points) on 4 vCPUs (AMD EPYC).", "Our DFT code, r²SCAN single point with band energies, 2 runs (4 atoms, 243 k-points): 5 s (bands at 4 k-points) and 13 s (bands at 173 k-points) on 4 vCPUs (AMD EPYC).", "Our DFT code, HSE06 single point (4 atoms, 196 k-points): 22 s on 16 vCPUs (AMD EPYC).", "Our DFT code, r²SCAN single point with band energies (4 atoms, 240 k-points, bands at 4 k-points): 7 s on 4 vCPUs (AMD EPYC).", "Our DFT code, r²SCAN DFPT Γ-point phonons, permittivity and Born charges with their ground state (4 atoms, 450 k-points, further k-points of its own for the field's response): 26 s on 16 vCPUs (AMD EPYC).", "pydefect, finite-size charge corrections, 16 runs: 2 to 3 s each on 4 vCPUs (AMD EPYC), summing to 33 s.", "Its runs, timed or not, include those on the perfect crystal, and any on an element, but not those behind its hull of competing phases."]}}